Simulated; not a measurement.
{"formula": "WOF3", "space_group": "P2_12_12_1", "property": "surface energy and band edges", "of": {"face": "(1 0 1)", "termination": "F, with half a plane of F at 0.36 Å, F at 0.45 Å, F at 0.53 Å and W at 1.44 Å beneath it as cut"}, "method": {"name": "r²SCAN+U (U = 3 eV on W) on a slab", "program": "dft", "known_error": "Magnets with a gap are untested, and on ten faces of other crystals ionisation energies were on average 0.8 eV too low in r²SCAN and 0.4 eV off in HSE06, and up to 1.7 and 1.1 too low. No slab in those tests had a U."}, "notes": ["Those differ slightly, which adds to the error of any difference between the runs, and can by itself fail a check.", "The slab was started in the crystal's magnetic order, and no other was tried at the face.", "The band edges are the crystal's own, and leave out the face's states in the gap.", "The moments are sizes, for each element's outermost atoms, however deep those lie. Each is within a sphere whose radius is about 0.4 of its atom's shortest bond, so a change in that bond at the face changes the value by that alone.", "The cut isn't flat, but goes round some atoms.", "The cut breaks 3.4 W–F (2.10 Å) bonds per nm², for the two new faces together.", "In the slab's middle, the orbitals that have a U started from the crystal's own filling. Near its faces they went on from a thinner slab's, which had started from that too. The free atoms were slightly shaken. The outer ions' other fillings weren't searched, and one may lie lower.", "The slab is bare and stoichiometric. A learned potential (PET-OMat) chose its cut and starting positions, from which r²SCAN+U relaxed it, with its middle held. A reconstruction may have been missed.", "The values leave out spin–orbit coupling.", "The remaining notes are on the crystal's structure and ground state.", "The gap in r²SCAN+U may be too narrow, but a U on Mo or W can also open a gap in a crystal that is really a metal.", "The magnetic orders were compared without spin–orbit coupling, which is strong on W, and can change which is lowest.", "r²SCAN+U can choose the wrong magnetic order, or give one to a crystal that really has none.", "A U can give moments to a compound with one d electron that really has none, as it does the metal SrVO₃, and VO₂, whose ions really pair."], "caution": "Some of these results are doubtful; see the notes after them.", "values": {"surface_energy_J_per_m2": 0.35, "ionisation_energy_eV": 8.12, "electron_affinity_eV": 6.77, "gap_at_face_eV": 0.42, "filled_surface_states_above_valence_top_eV": 0.93, "tensile_surface_stress_averaged_over_directions_N_per_m": -0.2, "outer_atoms_move_out_from_slab_middle_A": {"F": -0.06}, "moment_within_spheres_of_topmost_atoms_μB": {"W": 0.42}, "their_moment_within_spheres_in_the_crystal_μB": {"W": 0.42}}, "structure": {"cell": {"a": 5.103, "b": 5.555, "c": 9.226}, "sites": [["W", "4a", 0.1521, 0.1272, 0.1424], ["O", "4a", 0.0152, 0.3785, 0.2418], ["F", "4a", 0.0286, 0.8982, 0.7407], ["F", "4a", 0.1712, 0.6448, 0.4978], ["F", "4a", 0.2394, 0.1052, 0.5097]], "relaxed_in": "r²SCAN+U (U = 3 eV on W)", "starting_structure": "a calculated one from the Materials Project", "slab": {"atoms": 100, "thickness_A": 22.3, "surface_cell": {"a": 5.56, "b": 10.54, "gamma": 90.0}}}, "ground_state": {"method": "r²SCAN+U", "program": "dft", "energy_above_hull_meV_per_atom": 0, "magnetic_order": "antiferromagnetic"}, "notes_on_the_results": {"notes": ["Relaxing moves F atoms by up to 1.5 Å, so the values are of a face that has rearranged, and may no longer end as it was cut.", "A calculation of the band edges in HSE06 failed."]}, "run_times": {"this_property": ["The learned potential PET-OMat, first guess at the structure, which DFT may not use (20 atoms): 8 s on 4 vCPUs (AMD EPYC).", "The learned potential PET-OMat, screening and relaxations of candidate slabs, 4 runs: from 1.9 min (at most 96 atoms, 1 face) to 9.3 min (at most 96 atoms, 11 faces) on 16 vCPUs, summing to 22 min.", "r²SCAN+U relaxation in a fixed cell, 15 runs (spin-polarised): from 18 s (20 atoms, 48 k-points, 7 steps) to 11 min (100 atoms, 12 k-points, cell with vacuum, 10 steps) on 16 vCPUs, summing to 41 min.", "r²SCAN+U single point, 2 runs (20 atoms, 48 k-points, spin-polarised): 73 to 76 s each on 4 vCPUs (Intel Xeon).", "r²SCAN+U single point, 17 runs (spin-polarised): from 14 s (20 atoms, 60 k-points) to 2.9 min (100 atoms, 18 k-points, cell with vacuum) on 16 vCPUs (AMD EPYC), summing to 15 min.", "r²SCAN+U single point with band energies, 4 runs (spin-polarised, cell with vacuum): from 94 s (60 atoms, 16 k-points, bands at 38 k-points) to 5.0 min (100 atoms, 18 k-points, bands at 22 k-points) on 16 vCPUs (AMD EPYC), summing to 13 min.", "r²SCAN+U single point with band energies (20 atoms, 32 k-points, bands at 1 k-point, spin-polarised): 53 s on 4 vCPUs (Intel Xeon).", "HSE06 single point (20 atoms, 32 k-points, spin-polarised): 66 s on 16 vCPUs (AMD EPYC).", "PBEsol+U single point, 2 runs (20 atoms, 12 k-points, spin-polarised): 13 s each on 4 vCPUs (AMD EPYC).", "PBEsol+U search for the lowest filling of the orbitals (20 atoms, 12 k-points, spin-polarised, light settings): 71 s on 4 vCPUs (AMD EPYC).", "HSE06 single point, 4 runs (spin-polarised): from 2.5 min (20 atoms, 32 k-points) to 31 min (40 atoms, 6 k-points, cell with vacuum) on 16 vCPUs (AMD EPYC), summing to 83 min.", "HSE06 single point, unfinished (60 atoms, 6 k-points, spin-polarised, cell with vacuum): 5.0 h on 16 vCPUs (AMD EPYC).", "Together these used 127 vCPU-hours.", "These runs were for 5 cuts of its faces together."]}}